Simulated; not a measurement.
{"formula": "C5H7Cl2N5", "space_group": "Pnma", "property": "electric field gradients and quadrupole couplings", "method": {"name": "r²SCAN+rVV10", "program": "dft", "known_error": "In our tests on 74 crystals, 83 quadrupole couplings of various elements lay typically 10% from the measured ones, and within 25% four times in five, though small ones can be far off."}, "notes": ["The gradients are for atoms at rest. Vzz is the tensor's principal value of largest size. A coupling is the size of eQVzz/h, for the isotope's tabulated quadrupole moment Q (Stone, IAEA, INDC(NDS)-0833, 2021). A site's number counts its element's sites in the structure's order.", "Our tests had no ²H, and no ¹⁴N in a molecule. Where water or a CH₃, NH₃ or NH₄ group turns, a measured coupling is an average, and can be far smaller.", "The remaining notes are on the crystal's structure and ground state.", "In a crystal of molecules, the gap in r²SCAN+rVV10 was typically 35 to 45% narrower than by G₀W₀ in our tests."], "caution": "Some of these results are doubtful; see the notes after them.", "structure": {"cell": {"a": 13.359, "b": 6.347, "c": 9.4}, "sites": [["C", "4c", 0.0777, 0.25, 0.2159], ["C", "4c", 0.0808, 0.25, 0.451], ["C", "4c", 0.1281, 0.25, 0.6752], ["C", "4c", 0.1842, 0.25, 0.4568], ["C", "4c", 0.2385, 0.25, 0.3287], ["H", "4c", 0.0414, 0.25, 0.1126], ["H", "4c", 0.1254, 0.25, 0.7898], ["H", "4c", 0.2146, 0.25, 0.112], ["H", "4c", 0.2847, 0.25, 0.6349], ["H", "4c", 0.3719, 0.25, 0.2203], ["H", "4c", 0.3786, 0.25, 0.408], ["H", "4c", 0.4748, 0.25, 0.8772], ["N", "4c", 0.0245, 0.25, 0.3328], ["N", "4c", 0.0481, 0.25, 0.5893], ["N", "4c", 0.1788, 0.25, 0.2116], ["N", "4c", 0.2111, 0.25, 0.5975], ["N", "4c", 0.3363, 0.25, 0.3163], ["Cl", "4c", 0.3031, 0.25, 0.942], ["Cl", "4c", 0.4398, 0.25, 0.6109]], "relaxed_in": "r²SCAN+rVV10", "starting_structure": "a measured one from the Crystallography Open Database"}, "values": {"sites": {"C1": {"Vzz_1e21_V_per_m2": -3.75, "asymmetry": 0.76}, "C2": {"Vzz_1e21_V_per_m2": -1.97, "asymmetry": 0.2}, "C3": {"Vzz_1e21_V_per_m2": -3.02, "asymmetry": 0.48}, "C4": {"Vzz_1e21_V_per_m2": 1.85, "asymmetry": 0.7}, "C5": {"Vzz_1e21_V_per_m2": 2.4, "asymmetry": 0.87}, "H1": {"Vzz_1e21_V_per_m2": 2.55, "asymmetry": 0.14, "isotope": "2H", "quadrupole_coupling_size_MHz": 0.176, "highest_NQR_line_MHz": 0.138}, "H2": {"Vzz_1e21_V_per_m2": 2.77, "asymmetry": 0.04, "isotope": "2H", "quadrupole_coupling_size_MHz": 0.191, "highest_NQR_line_MHz": 0.145}, "H3": {"Vzz_1e21_V_per_m2": 2.19, "asymmetry": 0.23, "isotope": "2H", "quadrupole_coupling_size_MHz": 0.152, "highest_NQR_line_MHz": 0.122}, "H4": {"Vzz_1e21_V_per_m2": 2.45, "asymmetry": 0.14, "isotope": "2H", "quadrupole_coupling_size_MHz": 0.169, "highest_NQR_line_MHz": 0.133}, "H5": {"Vzz_1e21_V_per_m2": 3.18, "asymmetry": 0.13, "isotope": "2H", "quadrupole_coupling_size_MHz": 0.22, "highest_NQR_line_MHz": 0.172}, "H6": {"Vzz_1e21_V_per_m2": 2.75, "asymmetry": 0.23, "isotope": "2H", "quadrupole_coupling_size_MHz": 0.19, "highest_NQR_line_MHz": 0.153}, "H7": {"Vzz_1e21_V_per_m2": 2.91, "asymmetry": 0.1, "isotope": "2H", "quadrupole_coupling_size_MHz": 0.201, "highest_NQR_line_MHz": 0.156}, "N1": {"Vzz_1e21_V_per_m2": -7.53, "asymmetry": 0.3, "isotope": "14N", "quadrupole_coupling_size_MHz": 3.72, "highest_NQR_line_MHz": 3.07}, "N2": {"Vzz_1e21_V_per_m2": -4.01, "asymmetry": 0.65, "isotope": "14N", "quadrupole_coupling_size_MHz": 1.98, "highest_NQR_line_MHz": 1.81}, "N3": {"Vzz_1e21_V_per_m2": 4.17, "asymmetry": 0.98, "isotope": "14N", "quadrupole_coupling_size_MHz": 2.06, "highest_NQR_line_MHz": 2.05}, "N4": {"Vzz_1e21_V_per_m2": 3.62, "asymmetry": 0.99, "isotope": "14N", "quadrupole_coupling_size_MHz": 1.79, "highest_NQR_line_MHz": 1.78}, "N5": {"Vzz_1e21_V_per_m2": -5.79, "asymmetry": 0.59, "isotope": "14N", "quadrupole_coupling_size_MHz": 2.86, "highest_NQR_line_MHz": 2.57}, "Cl1": {"Vzz_1e21_V_per_m2": 3.52, "asymmetry": 0.86, "Vzz_axis": "at 16° to the line to its nearest atom, an H", "isotope": "35Cl", "quadrupole_coupling_size_MHz": 6.95, "highest_NQR_line_MHz": 3.88}, "Cl2": {"Vzz_1e21_V_per_m2": -2.5, "asymmetry": 0.58, "Vzz_axis": "along b", "isotope": "35Cl", "quadrupole_coupling_size_MHz": 4.93, "highest_NQR_line_MHz": 2.6}}}, "ground_state": {"method": "r²SCAN+rVV10", "program": "dft", "energy_above_hull_meV_per_atom": 125, "magnetic_order": "none"}, "notes_on_the_results": {"notes": ["By Löwdin's projections, Cl1's p orbital along the axis of Vzz holds 1.84 electrons, and the two across it 1.95 each on average; Cl2's p orbital along the axis of Vzz holds 1.95 electrons, and the two across it 1.87 each on average. These counts move charge from anions to cations, so they compare only between sites with like neighbours, and to about 0.03 electron. In our tests an imbalance of under 0.2 electron followed the gradient poorly.", "Where the asymmetry is near 1, Vzz's sign and axis say little."]}, "run_times": {"this_property": ["r²SCAN+rVV10 single point with electric field gradients (76 atoms, 48 k-points): 25 s on 16 vCPUs (Intel Xeon).", "r²SCAN+rVV10 single point (76 atoms, 48 k-points): 47 s on 16 vCPUs (Intel Xeon).", "Together these used 19 vCPU-minutes."]}}